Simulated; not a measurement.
{"material": "amorphous Al₀.₇Sc₀.₃O₁.₅ on monolayer MoTe₂", "family": "amorphous insulators on monolayer channels", "design": {"channel": "MoTe2", "host": "Al", "guest": "Sc", "share": 0.3, "nitrogen": 0}, "what": "one cell of amorphous Al₀.₇Sc₀.₃O₁.₅", "formula": "Al32Sc14O69", "method": "Quenched from the melt with the learned potential PET-MAD, which also gave the vibrations, and relaxed with its cell in r²SCAN (our DFT code). The gap with vibrations is from one snapshot, so its difference from the gap at rest is noisy. A gap is at Γ. It passes over one filled level for every 20 anions, and up to as many empty ones that are spread over fewer than ten atoms. Our DFT code is version 0.2.0, and VASP is version 6.6.1, in our patched build r10. PET-MAD gives forces in two ways, as the gradient of its energy and by a quicker direct prediction, which needn't agree with it. This cell was quenched with the gradient, and the glasses in the method's own check against measurements with the direct forces. The optical permittivity is from r²SCAN in VASP.", "check_against_measurements": {"summary": "This method failed its check, against 20 barriers for holes by photoemission on MoS₂ and WS₂ of one or more layers. A change of insulator was 1.31 eV off (root mean square), where 0.5 was allowed and predicting no change gives 1.28. The values were 1.0 eV off, and the worst, one each of TiO₂ and ZnO, 2.5 eV. Three changes of channel on silica were 0.95 eV off, against 0.57. Six conduction edges by internal photoemission were from 0.4 eV too low to 1.4 eV too high. These figures are from before hydrogen was tethered to the anions in the melt. The channel's gap, which the barrier for electrons subtracts, is unchecked, as are the density, the permittivity and the bonds.", "properties": {}}, "caveats": ["By our own rule, a cell is partly crystallised if its cations' strongest Bragg peak is over half a perfect crystal's. Glassy ones have 0.15 to 0.4 of it, and some lie between.", "The hybrid's gaps of these glasses can miss those of real films by about 2 eV either way. Silica's is 9.9 eV against a measured 8.9 (Afanas'ev and Stesmans, 2000)."], "quench_ps": 13.8, "partly_crystallised": false, "density_g_cm3": 3.189, "optical_permittivity_zz": 3.08, "gap_ev": {"r2scan": 4.741, "hse06": 5.837, "dielectric_dependent_pbe0": 7.32, "dielectric_dependent_pbe0_with_vibrations": 6.943}, "cations": {"Al": {"anions_around": 4.344, "median_bond_angstrom": 1.793}, "Sc": {"anions_around": 5.929, "median_bond_angstrom": 2.119}}, "largest_force_left_ev_angstrom": 0.055, "structure_from_learned_potential": {"lattice_angstrom": [[11.086, 0.0, 0.0], [0.0, 11.086, 0.0], [0.0, 0.0, 11.086]], "sites_fractional": [["O", 0.8772, 0.9672, 0.874], ["Al", 0.7774, 0.202, 0.3976], ["O", 0.6561, 0.9796, 0.7388], ["O", 0.2853, 0.5206, 0.7325], ["Al", 0.9059, 0.1192, 0.9079], ["O", 0.4442, 0.7119, 0.2837], ["Sc", 0.0721, 0.3253, 0.9875], ["Sc", 0.6192, 0.6861, 0.2465], ["Al", 0.8528, 0.4351, 0.867], ["O", 0.2035, 0.6806, 0.0678], ["O", 0.7752, 0.8053, 0.0446], ["Al", 0.2614, 0.9285, 0.7874], ["O", 0.1344, 0.2283, 0.1433], ["Sc", 0.7597, 0.7467, 0.561], ["O", 0.0454, 0.8611, 0.0809], ["Sc", 0.3732, 0.64, 0.1155], ["Al", 0.6716, 0.051, 0.5982], ["Al", 0.0922, 0.1533, 0.7755], ["O", 0.3474, 0.3417, 0.3514], ["Sc", 0.4512, 0.7411, 0.4878], ["O", 0.0994, 0.9191, 0.5165], ["O", 0.1624, 0.4101, 0.5664], ["O", 0.2234, 0.7723, 0.8324], ["O", 0.7505, 0.3591, 0.7718], ["O", 0.1084, 0.2987, 0.382], ["Sc", 0.2257, 0.0954, 0.0579], ["O", 0.5512, 0.4342, 0.6798], ["O", 0.995, 0.4806, 0.7981], ["Al", 0.8988, 0.8151, 0.1393], ["O", 0.6066, 0.2019, 0.1218], ["O", 0.272, 0.1243, 0.4632], ["Al", 0.5835, 0.0853, 0.2209], ["O", 0.4182, 0.5461, 0.4993], ["O", 0.2595, 0.9632, 0.1768], ["O", 0.5468, 0.5014, 0.2767], ["O", 0.9278, 0.1778, 0.7617], ["O", 0.6249, 0.7926, 0.8787], ["Al", 0.9046, 0.6391, 0.3414], ["Sc", 0.1175, 0.74, 0.4904], ["O", 0.4256, 0.8084, 0.0656], ["O", 0.3583, 0.2174, 0.046], ["Al", 0.0387, 0.4122, 0.4687], ["Al", 0.4167, 0.1649, 0.6734], ["O", 0.9986, 0.739, 0.8713], ["Al", 0.1388, 0.4344, 0.7236], ["Al", 0.9682, 0.8756, 0.7885], ["Sc", 0.4149, 0.8931, 0.2382], ["O", 0.6795, 0.0867, 0.3482], ["O", 0.7082, 0.3469, 0.4181], ["O", 0.535, 0.0302, 0.978], ["O", 0.9237, 0.7528, 0.4507], ["Al", 0.7074, 0.6854, 0.9611], ["O", 0.2849, 0.7418, 0.5807], ["O", 0.8382, 0.888, 0.2708], ["Al", 0.1304, 0.8889, 0.2187], ["Al", 0.2501, 0.2891, 0.4717], ["O", 0.7572, 0.9417, 0.5067], ["O", 0.579, 0.3512, 0.9541], ["O", 0.2848, 0.541, 0.258], ["O", 0.2832, 0.9815, 0.9349], ["Al", 0.5709, 0.4546, 0.0776], ["Al", 0.1788, 0.0461, 0.5676], ["O", 0.7114, 0.405, 0.1449], ["Al", 0.5661, 0.8474, 0.744], ["Al", 0.5065, 0.1958, 0.984], ["O", 0.0244, 0.5414, 0.3793], ["O", 0.7607, 0.5799, 0.3303], ["O", 0.6447, 0.774, 0.4007], ["O", 0.607, 0.613, 0.0649], ["Sc", 0.7449, 0.4172, 0.5963], ["O", 0.0851, 0.1644, 0.612], ["Sc", 0.1186, 0.5926, 0.206], ["O", 0.754, 0.185, 0.5782], ["Al", 0.9335, 0.637, 0.7433], ["Al", 0.7681, 0.258, 0.0995], ["O", 0.5006, 0.208, 0.8025], ["Sc", 0.0202, 0.1819, 0.2803], ["O", 0.0647, 0.1343, 0.9417], ["O", 0.4068, 0.9039, 0.4278], ["O", 0.8153, 0.5784, 0.6256], ["Al", 0.699, 0.9193, 0.3487], ["O", 0.9435, 0.6706, 0.1912], ["Al", 0.4015, 0.4544, 0.6308], ["Al", 0.4043, 0.4908, 0.3525], ["O", 0.8015, 0.5853, 0.8825], ["Al", 0.6934, 0.4418, 0.2971], ["O", 0.7853, 0.1229, 0.0073], ["Al", 0.1233, 0.765, 0.9643], ["O", 0.0804, 0.6413, 0.655], ["O", 0.4216, 0.8835, 0.7908], ["O", 0.1477, 0.7607, 0.3101], ["O", 0.8886, 0.3324, 0.9869], ["Al", 0.9211, 0.1988, 0.5992], ["O", 0.3593, 0.2993, 0.6029], ["O", 0.9182, 0.3553, 0.5539], ["Al", 0.2294, 0.6701, 0.7103], ["O", 0.0457, 0.0042, 0.285], ["O", 0.4116, 0.4646, 0.0788], ["O", 0.4412, 0.0852, 0.2816], ["O", 0.8787, 0.7907, 0.691], ["Sc", 0.9401, 0.9441, 0.4223], ["O", 0.1389, 0.4492, 0.0919], ["O", 0.2915, 0.0593, 0.6889], ["Al", 0.4293, 0.9136, 0.9508], ["O", 0.8479, 0.2328, 0.242], ["O", 0.0994, 0.9706, 0.7606], ["Al", 0.4155, 0.061, 0.4339], ["O", 0.5995, 0.9211, 0.2166], ["O", 0.1533, 0.3022, 0.8139], ["O", 0.92, 0.1314, 0.4432], ["Sc", 0.2856, 0.3578, 0.1649], ["O", 0.5134, 0.0936, 0.5611], ["Sc", 0.7076, 0.9555, 0.9369], ["Al", 0.594, 0.3413, 0.7989], ["O", 0.5776, 0.754, 0.6208]]}, "structure_after_r2scan": {"lattice_angstrom": [[11.063, -0.011, 0.122], [-0.011, 11.092, 0.052], [0.122, 0.052, 11.021]], "sites_fractional": [["O", 0.8763, 0.9606, 0.8882], ["Al", 0.7766, 0.2061, 0.3974], ["O", 0.6558, 0.9819, 0.7427], ["O", 0.2842, 0.5181, 0.73], ["Al", 0.9024, 0.1161, 0.9129], ["O", 0.4574, 0.7122, 0.2796], ["Sc", 0.0716, 0.3256, 0.9869], ["Sc", 0.6343, 0.7199, 0.2256], ["Al", 0.8524, 0.4317, 0.8659], ["O", 0.2104, 0.6837, 0.0673], ["O", 0.7644, 0.7901, 0.0623], ["Al", 0.2618, 0.9261, 0.7871], ["O", 0.1312, 0.2301, 0.1409], ["Sc", 0.7616, 0.7475, 0.563], ["O", 0.0474, 0.8628, 0.0789], ["Sc", 0.3824, 0.6391, 0.1146], ["Al", 0.6699, 0.0538, 0.6006], ["Al", 0.0889, 0.1495, 0.7761], ["O", 0.3433, 0.3386, 0.35], ["Sc", 0.4605, 0.7375, 0.4814], ["O", 0.0977, 0.9197, 0.5172], ["O", 0.1626, 0.4097, 0.5638], ["O", 0.2247, 0.7699, 0.8283], ["O", 0.7497, 0.3594, 0.7718], ["O", 0.1073, 0.2982, 0.3811], ["Sc", 0.2221, 0.0961, 0.0584], ["O", 0.5509, 0.4337, 0.6797], ["O", 0.9961, 0.4776, 0.797], ["Al", 0.8997, 0.8156, 0.1381], ["O", 0.6031, 0.209, 0.1268], ["O", 0.2712, 0.1222, 0.4638], ["Al", 0.584, 0.0877, 0.2225], ["O", 0.425, 0.542, 0.4951], ["O", 0.2615, 0.9645, 0.1764], ["O", 0.5414, 0.4788, 0.2633], ["O", 0.923, 0.1685, 0.7625], ["O", 0.6335, 0.791, 0.877], ["Al", 0.9029, 0.6403, 0.3406], ["Sc", 0.1199, 0.7416, 0.4899], ["O", 0.4334, 0.8121, 0.067], ["O", 0.3552, 0.2173, 0.0465], ["Al", 0.0385, 0.412, 0.4682], ["Al", 0.4155, 0.1656, 0.6755], ["O", 0.9992, 0.7362, 0.8758], ["Al", 0.1396, 0.4305, 0.722], ["Al", 0.9667, 0.8733, 0.7942], ["Sc", 0.4138, 0.8936, 0.2394], ["O", 0.6772, 0.0901, 0.351], ["O", 0.7167, 0.3556, 0.4139], ["O", 0.5311, 0.034, 0.9835], ["O", 0.9238, 0.7536, 0.4495], ["Al", 0.7063, 0.6792, 0.9605], ["O", 0.2874, 0.7379, 0.5755], ["O", 0.8385, 0.8906, 0.27], ["Al", 0.1316, 0.8882, 0.2166], ["Al", 0.2473, 0.2862, 0.4726], ["O", 0.7583, 0.9449, 0.5104], ["O", 0.5781, 0.3515, 0.9565], ["O", 0.2877, 0.5429, 0.259], ["O", 0.2766, 0.9779, 0.9359], ["Al", 0.5669, 0.4506, 0.0873], ["Al", 0.1768, 0.0443, 0.5704], ["O", 0.7191, 0.4099, 0.1387], ["Al", 0.5681, 0.8469, 0.7458], ["Al", 0.5055, 0.1993, 0.9874], ["O", 0.0203, 0.5402, 0.3779], ["O", 0.7553, 0.5918, 0.3189], ["O", 0.6469, 0.7792, 0.4002], ["O", 0.5995, 0.6105, 0.063], ["Sc", 0.745, 0.4186, 0.5947], ["O", 0.0839, 0.1643, 0.6119], ["Sc", 0.122, 0.5934, 0.2054], ["O", 0.7504, 0.1891, 0.5776], ["Al", 0.9326, 0.6365, 0.746], ["Al", 0.7668, 0.26, 0.0996], ["O", 0.4989, 0.2088, 0.8036], ["Sc", 0.0192, 0.182, 0.2803], ["O", 0.0605, 0.1326, 0.9434], ["O", 0.4087, 0.9017, 0.4292], ["O", 0.8165, 0.5794, 0.6239], ["Al", 0.7009, 0.9256, 0.3536], ["O", 0.9504, 0.6747, 0.1916], ["Al", 0.4026, 0.4522, 0.6284], ["Al", 0.4053, 0.4846, 0.3498], ["O", 0.8044, 0.5835, 0.8802], ["Al", 0.6944, 0.45, 0.2908], ["O", 0.7773, 0.1222, 0.0096], ["Al", 0.1261, 0.7638, 0.9642], ["O", 0.0795, 0.6439, 0.6546], ["O", 0.4243, 0.8857, 0.7949], ["O", 0.1532, 0.7623, 0.3096], ["O", 0.8882, 0.3266, 0.9837], ["Al", 0.9189, 0.1983, 0.6006], ["O", 0.3588, 0.2979, 0.6023], ["O", 0.9192, 0.3548, 0.5583], ["Al", 0.2293, 0.668, 0.7066], ["O", 0.047, 0.0044, 0.2829], ["O", 0.4063, 0.4639, 0.0719], ["O", 0.4404, 0.0827, 0.2822], ["O", 0.8775, 0.7912, 0.6958], ["Sc", 0.9413, 0.9449, 0.4227], ["O", 0.1362, 0.4505, 0.0922], ["O", 0.2907, 0.0586, 0.6901], ["Al", 0.4245, 0.9191, 0.9538], ["O", 0.8476, 0.2304, 0.2399], ["O", 0.0978, 0.9689, 0.7615], ["Al", 0.4153, 0.0587, 0.4362], ["O", 0.6041, 0.9235, 0.2173], ["O", 0.1521, 0.2976, 0.8118], ["O", 0.9185, 0.1322, 0.4439], ["Sc", 0.2826, 0.3586, 0.1643], ["O", 0.5121, 0.0922, 0.5628], ["Sc", 0.7014, 0.9558, 0.9394], ["Al", 0.5927, 0.3421, 0.8004], ["O", 0.579, 0.7543, 0.6224]]}, "run_times": ["r²SCAN and HSE06 on the channel in our DFT code, 2 runs (3 to 12 atoms): 17 to 235 s each on 16 vCPUs (AMD EPYC, Intel Xeon).", "melt and quench of the film with PET-MAD, 16 runs (172 atoms): 2,615 to 3,579 s each on 4 vCPUs (AMD EPYC).", "relaxation of the sheet on the film with PET-MAD and D3, 16 runs (208 atoms): 387 to 1,013 s each on 4 vCPUs (AMD EPYC, Intel Xeon).", "r²SCAN+rVV10 relaxation of the stack in our DFT code, 16 runs (208 atoms): 104 to 449 s each on 16 vCPUs (AMD EPYC, Intel Xeon).", "melt, quench and vibrations of the glass with PET-MAD, on its energy's gradient, 6 runs (115 atoms): 3,943 to 4,009 s each on 4 vCPUs (AMD EPYC).", "r²SCAN relaxation of the glass in our DFT code, 6 runs (115 atoms): 74 to 357 s each on 16 vCPUs (AMD EPYC, Intel Xeon).", "levels of the glass in our DFT code, once with HSE06 and twice with dielectric-dependent PBE0, 6 runs (115 atoms): 177 to 557 s each on 16 vCPUs (AMD EPYC, Intel Xeon)."]}